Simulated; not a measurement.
{"step": "WO2* → WO* + O*", "covered_by": "Si*, 21 in the cell, or 16.9 a nm²", "face": "tetragonal WSi₂(112)", "about": "Part of a network of reactions for the thermal atomic layer deposition of WSi2 on itself. The slab was cut from the crystal at rev-vdW-DF2's lattice (a = 3.226, c = 7.858 Å), and is 8.4 Å thick, with its lowest 57% of atoms held and Si outermost. In rev-vdW-DF2 it had the lowest surface energy of 19 endings of 9 low-index faces that aren't polar, each in its smallest cell, at chemical potentials midway between those of the film's equilibria with its two neighbouring solids. In rev-vdW-DF2's tests of this slab with Cl, CO and an adatom, a finer k-mesh than the energies' moved an energy of adsorption by up to 0.005 eV (0.3%), a wider cell (where the site was the same) by 0.04 eV (2.4%), and more held layers by 0.09 eV (5.5%), where the percentages are of those energies' mean size. Its outer atoms shift off their symmetric places, in patterns that lie within 0.02 eV a cell of one another. The film is taken to be this form of the crystal, though it may grow in another, or be amorphous.", "method": "Plane-wave PAW DFT in our DFT code. rev-vdW-DF2 made the structures and vibrations, from starts that learned potentials proposed, and r²SCAN+rVV10, optB88-vdW and RPBE are single points on those structures. optB88-vdW is close kin to rev-vdW-DF2, so their agreement shows little. RPBE has no dispersion, so it binds large fragments too weakly, to the slab and to each other. A star marks what is adsorbed. Energies are electronic, with no zero-point energy unless they say so. PET-MAD ran with D3 dispersion. The slab is W24Si60, with its lowest 48 atoms held, in a cell of 1.24 nm² by 25 Å, with a dipole correction. Its k-mesh is 2×2 shifted for structures and 3×3 for energies, which are extrapolated from a Gaussian smearing of 0.2 eV. Each energy had a search for lower electronic states. rev-vdW-DF2's also tested for a magnet, and the other methods have spin only where it found one. In a bond or a structure the slab's atoms are marked (s) and the layer's (l), and z is from the slab's highest atom under the layer alone. Atoms count as bonded within 1.22 times the sum of their covalent radii plus 0.1 Å, and hollows of different stacking aren't told apart. Wavenumbers are with the slab held still, so by the reduced mass the stretch of a bond to one of its atoms is too low, by up to about half where that atom is much the lighter. The layer is held still too, so the stretch of a heavy atom's bond to one of its light atoms can be several times too low. The layer serves as the surface. Its atoms stay near their places in the lowest arrangement found in which all touch the slab, and none of the slab's moves by over about 1.8 Å. Each energy is taken against that layer alone. Whatever the equation names is added to the whole layer. Whether such a layer would form, or last at a process's temperature, isn't tested here. Each reactant and product is at its lowest found, in a cell of its own with the whole layer.", "the_layer_alone_in_rev-vdW-DF2": {"copies_by_their_bonds": {"Si to 1 Si": 10, "Si to 2 Si and 1 W": 6, "Si to 1 Si and 1 W": 2, "Si to 3 Si and 1 W": 1, "Si to 4 Si and 1 W": 1, "no bond to the slab": 1}, "contacts_of_bonding_length_between_copies": {"Si–Si": 33}, "it_rebuilds_the_face": "It moves atoms of the slab by up to about 1.3 Å."}, "search": "The learned potential PET-MAD began 18 scans and 40 guesses with the bonds half made, and refined the lowest. Another search began from a low pose of WO2* that DFT had relaxed. DFT tried only the lowest few paths, and a lower one may exist. Moves between sites are taken to be faster than the step.", "known_errors": ["Against 15 barriers of small molecules on Ru, Rh, Ir and NiAl, derived from measurements (three are those of functionals that match molecular beams, one of them RPBE), the mean absolute error was 0.41 eV (46% of the mean size) in rev-vdW-DF2, 0.50 (55%) in r²SCAN+rVV10, 0.35 (39%) in optB88-vdW and 0.16 (18%) in RPBE. On average rev-vdW-DF2 put the 7 from the gas 0.56 eV (77%) too low, the 5 splittings on the surface 0.29 eV (31%) too low and the 3 recombinations 0.28 eV (22%) too high. In rev-vdW-DF2, 29 differences between them of over 0.2 eV (0.87 on average) were 58% off, and 86% had the right sign. So rev-vdW-DF2 missed our pass mark (0.2 eV and 25%, with differences under 50% off and 85% right in sign). RPBE met it. Trends between faces are barely tested. No measured case had a halogen, a precursor or a large ligand, or was on Mo or a silicide.", "In all 26 whole reactions that were checked against tabulated enthalpies (of metal halides, carbonyls and RuO₄), all four methods put the way from the gaseous precursor to the film too far uphill, by a mean 1.6 to 1.9 eV a molecule (47% to 57% of the mean size). Their spread doesn't show this error, and how it's shared among the steps is unknown.", "That check is of clean faces. Among spectators only two values were checked, water's binding among O on Ru and CO's barrier to burning among O on Rh (with 0.44 of a layer, against the measured 0.5), and the mean absolute error was 0.18 eV (20% of the mean size) in rev-vdW-DF2, 0.33 (37%) in r²SCAN+rVV10, 0.18 (21%) in optB88-vdW and 0.27 (30%) in RPBE. These are too few for a pass.", "A lower arrangement may exist. A fragment that is no step's reactant has seldom had such a start.", "Of 161 random states and tops on covered faces, a search twice as long from another seed found one lower by over 0.1 eV for 29 (18%), by 1.12 eV at most, and only a higher one for 25. It found one for 1 of the 2 that had none.", "In 14 random cases with no spin in the narrower cells, VASP's r²SCAN+rVV10 gave the saddles' heights over their two ends within 0.008 eV of this program's on average (1.0% of their mean size), and 0.04 eV at worst."], "outcome": "The top is a saddle that was converged on DFT's forces, with a negative curvature along its mode. DFT relaxations from its two sides gave the structures before and after it. Those could stop at 0.05 eV/Å, so either may be a shelf and no true minimum.", "top_above_the_reactants_eV": {"covered": {"rev-vdW-DF2": 0.02, "r²SCAN+rVV10": 0.04, "optB88-vdW": 0.01, "RPBE": -0.01, "range": "0.05 eV, of values near zero (0.03 eV without RPBE)"}, "clean": {"rev-vdW-DF2": 1.4, "r²SCAN+rVV10": 1.59, "optB88-vdW": 1.37, "RPBE": 1.36}}, "top_above_the_free_molecule_eV": {"covered": {"rev-vdW-DF2": -4.94, "r²SCAN+rVV10": -5.46, "optB88-vdW": -4.77, "RPBE": -3.67, "range": "1.79 eV, 38% of their mean size (0.69 eV without RPBE)", "signs": "agree"}, "clean": {"rev-vdW-DF2": -4.5, "r²SCAN+rVV10": -4.86, "optB88-vdW": -4.42, "RPBE": -3.53}}, "top_above_the_products_eV": {"covered": {"rev-vdW-DF2": 1.07, "r²SCAN+rVV10": 1.18, "optB88-vdW": 1.07, "RPBE": 1.15, "range": "0.11 eV, 10% of their mean size (0.11 eV without RPBE)"}, "clean": {"rev-vdW-DF2": 1.17, "r²SCAN+rVV10": 1.36, "optB88-vdW": 1.17, "RPBE": 1.26}}, "reaction_energy_eV": {"covered": {"rev-vdW-DF2": -1.05, "r²SCAN+rVV10": -1.14, "optB88-vdW": -1.06, "RPBE": -1.16, "range": "0.11 eV, 10% of their mean size (0.09 eV without RPBE)", "signs": "agree"}, "clean": {"rev-vdW-DF2": 0.23, "r²SCAN+rVV10": 0.24, "optB88-vdW": 0.2, "RPBE": 0.11}}, "rise_of_the_top_from_the_clean_face_eV": {"rev-vdW-DF2": -0.44, "r²SCAN+rVV10": -0.6, "optB88-vdW": -0.35, "RPBE": -0.14, "range": "0.46 eV, 120% of their mean size (0.25 eV without RPBE)", "signs": "agree"}, "rates": {"about": "By transition-state theory, at kT/h over the highest in free energy of the top and the two sides, with no tunnelling, diffusion or count of equivalent paths. Where two fragments meet, a constant is per site, and is to be multiplied by both coverages. The adsorbate's atoms vibrate harmonically on a rigid slab, with imaginary modes and those under 50 cm⁻¹ raised to that, which understates the entropy of what is loosely bound. They leave out the layer's own vibrations and the entropy of its arrangements.", "°C": [200, 300, 400], "forward": {"rev-vdW-DF2_zero_point_change_to_the_top_eV": -0.01, "rev-vdW-DF2_prefactor_over_the_top_at_300_°C_per_s": "4.3e+12", "log10_rate_constant_per_s": {"rev-vdW-DF2": [12.5, 12.5, 12.5], "r²SCAN+rVV10": [12.3, 12.4, 12.4], "optB88-vdW": [12.6, 12.6, 12.6], "RPBE": [12.8, 12.8, 12.8], "range": [0.5, 0.4, 0.4], "range_without_RPBE": [0.3, 0.2, 0.2]}}, "backward": {"rev-vdW-DF2_zero_point_change_to_the_top_eV": -0.01, "rev-vdW-DF2_prefactor_over_the_top_at_300_°C_per_s": "4.6e+12", "log10_rate_constant_per_s": {"rev-vdW-DF2": [1.4, 3.4, 4.8], "r²SCAN+rVV10": [0.2, 2.4, 4.0], "optB88-vdW": [1.4, 3.4, 4.8], "RPBE": [0.6, 2.7, 4.2], "range": [1.2, 1.0, 0.8], "range_without_RPBE": [1.2, 1.0, 0.8]}}, "from_the_gas": {"about": "Of an ideal gas that is trapped at every collision, and then either leaves or takes this step, on 15 sites a nm².", "collisions_per_site_and_s_at_10_Pa": [5500.0, 5000.0, 4600.0], "log10_chance_per_collision": {"rev-vdW-DF2": [0.0, 0.0, 0.0], "r²SCAN+rVV10": [0.0, 0.0, 0.0], "optB88-vdW": [0.0, 0.0, 0.0], "RPBE": [0.0, 0.0, 0.0], "range": [0.0, 0.0, 0.0], "range_without_RPBE": [0.0, 0.0, 0.0]}}}, "in_rev-vdW-DF2": {"apart": {"WO2*": "W to 8 Si and 1 W; O to 2 Si; O to 1 Si", "WO*": "W to 9 Si and 1 W; O to 1 Si", "O*": "O to 2 Si"}, "along_the_path": {"before": {"eV_against_the_top_on_the_structures_mesh": -0.02, "parting_W1–O2_Å": 2.33, "bonded": "W to 8 Si and 1 W; O to 2 Si; O to 1 Si"}, "top": {"eV_against_the_top_on_the_structures_mesh": 0.0, "parting_W1–O2_Å": 2.6, "bonded": "W to 8 Si and 1 W; O to 2 Si; O to 1 Si"}, "after": {"eV_against_the_top_on_the_structures_mesh": -0.47, "parting_W1–O2_Å": 3.42, "bonded": "W to 8 Si and 1 W; O to 2 Si; O to 1 Si"}}, "at_the_top": {"bonds_to_the_slab_Å": {"W1–Si(s)": [2.45, 2.48], "W1–Si(l)": [2.47, 2.6, 2.6, 2.64, 2.98, 3.17], "W1–W(s)": [3.36], "O2–Si(l)": [1.68, 1.71], "O3–Si(l)": [1.65]}, "own_bonds_Å": {"W1–O3": 2.12}, "bader_charge_e": -2.38, "bader_charges_e": {"W1": 0.6, "O2": -1.6, "O3": -1.38}, "work_function_eV": {"the_layer_alone": 4.44, "with_it": 4.7}, "wavenumbers_cm-1": "88i 123 143 159 220 370 450 661 688", "structure_Å": "W1 0.00 0.00 1.30; O2 0.41 1.80 3.13; O3 -1.12 -0.34 3.06; W(s) 0.31 -1.73 -1.57; Si(s) -0.59 0.67 -0.98; Si(s) 1.89 0.11 -0.30; Si(l) 2.38 -0.65 2.14; Si(l) -2.45 -0.56 2.11; Si(l) 2.11 1.53 3.10; Si(l) -1.96 1.63 0.78; Si(l) -0.42 2.84 2.11; Si(l) 0.68 -2.35 0.94"}}, "doubts": ["Some of these results are doubtful; see the notes after them."], "notes_on_the_results": {"doubts": ["WO2* moves an atom of the slab or the layer by 1.26 Å, so it doesn't simply lie on the face as that was cut.", "In rev-vdW-DF2 3 of 4 starts of WO2* didn't stay as they were. The lowest of those moved an atom of the surface by 1.6 Å, 0.60 eV below the given state, which may be short-lived.", "WO2* on the clean face moves distant atoms of the slab by up to 0.41 Å, so its energy may include a change of the face itself.", "WO* moves distant atoms of the slab or the layer by up to 0.65 Å, so its energy may include a change of the face itself.", "O* moves distant atoms of the slab or the layer by up to 0.45 Å, so its energy may include a change of the face itself.", "O* on the clean face moves distant atoms of the slab by up to 0.49 Å, so its energy may include a change of the face itself.", "The top moves an atom of the slab or the layer by 1.28 Å, so it doesn't simply lie on the face as that was cut."]}, "run_times": ["a search for a fragment's layers with the learned potential PET-MAD (113 atoms): 3,032 s on 16 vCPUs (AMD EPYC).", "anneals by molecular dynamics, and relaxations with a learned potential, and not DFT (105 atoms): 112 s on one shared H100.", "relaxations with a learned potential, and not DFT (105 atoms): 2 s on one shared H100.", "rev-vdW-DF2 relaxation of a slab in our DFT code, 5 runs (105 atoms): 77 to 201 s each on 16 vCPUs (AMD EPYC, Intel Xeon).", "rev-vdW-DF2 single point on a slab in our DFT code, with a search for lower electronic states, 3 runs (105 to 108 atoms): 21 to 296 s each on 16 vCPUs (AMD EPYC).", "a search for a fragment's poses with the learned potential PET-MAD (108 atoms): 1,012 s on 16 vCPUs (AMD EPYC).", "a search for a step's saddles with the learned potential PET-MAD, 2 runs (108 atoms): 1,237 to 1,792 s each on 16 vCPUs (AMD EPYC, Intel Xeon).", "rev-vdW-DF2 search for a saddle and its ends in our DFT code, with the learned potential PET-MAD choosing the steps, 2 runs (108 atoms): 629 to 1,445 s each on 16 vCPUs (AMD EPYC).", "r²SCAN+rVV10 single point on a slab in our DFT code, with a search for lower electronic states, 2 runs (105 to 108 atoms): 124 to 144 s each on 16 vCPUs (AMD EPYC).", "optB88-vdW single point on a slab in our DFT code, with a search for lower electronic states, 2 runs (105 to 108 atoms): 49 to 61 s each on 16 vCPUs (AMD EPYC).", "RPBE single point on a slab in our DFT code, with a search for lower electronic states, 2 runs (105 to 108 atoms): 25 to 29 s each on 16 vCPUs (AMD EPYC).", "rev-vdW-DF2 force constants of an adsorbate by finite differences in our DFT code (108 atoms): 253 s on 16 vCPUs (AMD EPYC)."]}